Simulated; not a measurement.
{"molecule": "Mo(NtBu)2(NMe2)2", "what": "How bis(tert-butylimido)bis(dimethylamido)molybdenum ionises, takes up an electron and breaks into ions, in the gas", "formula": "C12H30MoN4", "ligands": {"NtBu": "tert-butylimido", "NMe2": "dimethylamido"}, "about": "Each species is calculated as one molecule in vacuum, in its lowest form found. Molecules are chosen to fill series, and some have never been made.", "series": ["The ions of Mo(NtBu)2X2, in the gas", "The ions of Mo(NtBu)ₙ(NMe2)2, in the gas", "The ions of Mo(NtBu)2(NMe2)ₙ, in the gas", "Ions by the loss of NtBu from Mo(NtBu)2X2, in the gas", "Ions by the loss of NtBu from Mo(NtBu)2(NMe2)ₙ, in the gas", "Ions by the loss of X from Mo(NtBu)2X2, in the gas", "Ions by the loss of NMe2 from Mo(NtBu)ₙ(NMe2)2, in the gas"], "method": {"program": "PySCF 2.15.1, with density fitting. Our own code converges most of its orbitals, by direct minimisation, moves the atoms, and does some of its sums in a faster order.", "structures": "Relaxed in ωB97X-D3(BJ) and def2-TZVP (def2-SVP on C and H past 12 atoms), with core potentials beyond Kr, and with diffuse s and p functions for an anion. Differences of its forces gave the harmonic vibrations. Hirshfeld's charges and spins rest on spherical, spin-restricted Hartree–Fock atoms in their ground configurations, with fractional fillings.", "search": "A neutral's shapes, conformers and spins were searched with the learned potential OrbMol-v2, and then with DFT. Each ion was relaxed in its likely spins, first in def2-SVP, from the neutral's structure, from forms that the potential proposed and, with up to 8 atoms, from stretched and bent ones. NMe2⁺ also started with a hydrogen moved on to the radical's N, O or S. An ion is given in the lowest form that any start reached, even if its bonds changed. Other isomers weren't searched for, and may lie lower.", "energies": "Differences of single points on those structures, with all electrons and scalar relativity (X2C), in x2c-TZVPPall with diffuse s, p and d functions (on H, x2c-TZVPall with a diffuse s). Each electronic state is the lowest found in ωB97X-D3(BJ), and the other methods start from it. Open shells are unrestricted, and so is a singlet where that was found to lower it. The main method is ωB97M-V, whose VV10 term is added after convergence, and B2GP-PLYP is a double hybrid. Each species has the spin that is lowest in ωB97M-V, unless all three other functionals put another lower. PBE0, and r²SCAN more so, tend to spread a hole or an extra electron too widely, which makes such ions too stable. An anion counts only if it holds its electron, in ωB97M-V and at its own structure, since the energy of one that doesn't depends on the basis.", "shared_terms": "Every method's value includes the same spin–orbit shift, from two-component X2C with Boettger's screening, in a split-valence basis, with 30% exact and 70% non-collinear Slater exchange, whose spin part is scaled where a transition metal's spin would otherwise change. In tests that scaling itself lowered a state by up to 0.14 eV (2% of an ionisation energy), and which states had it isn't recorded. The shift can also miss much of a degenerate level's lowering, which matters most in small radicals of heavy metals. Adiabatic values and thresholds are for 0 K, with the same unscaled zero-point energies. Vertical ones have none. An affinity is positive where the anion lies below the neutral.", "neutrals_whose_search_was_refined_in_PBE0-D3(BJ)_in_dft": ["Mo(NtBu)2(NMe2)2", "Mo(NtBu)2(NMe2)", "NMe2"]}, "checks_against_measurements": ["On 24 measured vertical ionisation energies of transition metals' compounds (d⁰ and d¹⁰ halides and oxides, metallocenes and two carbonyls), ωB97M-V is off by a mean of 0.22 eV (2.3%), which passes the limit of 5% that was set beforehand, as do its trends. It had no case like this one, so this counts as unchecked.", "On 23 measured adiabatic ionisation energies of transition metals' compounds (small oxides, carbonyls, Cp compounds and three monofluorides), ωB97M-V is off by a mean of 0.22 eV (2.9%), which passes the limit of 5% that was set beforehand, as do its trends. It had no case like this one, so this counts as unchecked.", "On 36 measured adiabatic electron affinities of transition metals' compounds (mostly oxides and carbonyls, with only two halides), ωB97M-V is off by a mean of 0.20 eV (9.8%), which passes the limit of 12% that was set beforehand, as do its trends. It had no case like this one, so this counts as unchecked.", "On 14 measured vertical detachment energies (two thirds of them of metal halides' closed-shell anions), ωB97M-V is off by a mean of 0.13 eV (2.7%), but that is too few to judge. It gave no value for 1 more. Its mean signed error is -2.0%, and its largest is 0.22 eV. Its differences between related molecules are 17% off, and 5 of the 5 that are clearly not zero have the right sign. The other methods' mean errors are PBE0-D3(BJ) 11.1% on 14, r²SCAN-D4 15.0% on 14, B2GP-PLYP-D3(BJ) 5.4% on 14, CCSD(T) 1.2% on 14.", "On 16 measured thresholds of dissociative ionisation (of halomethanes, three hydrides and three carbonyls), ωB97M-V is off by a mean of 0.25 eV (2.1%), which passes the limit of 3% that was set beforehand, as do its trends. It had no case like this one, so this counts as unchecked.", "Vertical affinities and the other thresholds have no check of their own."], "check_of_the_search": "120 of these molecules, of up to 25 atoms, were drawn at random and calculated again from other starts, with twice the search. Of 63 main-group ones, 59 kept their ionisation energies and adiabatic affinity within 0.05 eV (about 0.5% of an ionisation energy), and in 1 a value changed by over 0.2 eV or only one search found the ion. Of 57 with a transition metal, 54 kept their ionisation energies and adiabatic affinity within 0.05 eV (about 0.5% of an ionisation energy), and in none a value changed by over 0.2 eV or only one search found the ion.", "check_in_a_second_code": "Psi4 1.11 repeated ωB97M-V's single points for 56 small molecules drawn at random, from its own first guess and with no search for the electronic state. Of 99 adiabatic ionisation energies and affinities, 88 agree within 0.02 eV (about 0.2% of an ionisation energy, or 1% of an affinity), and 9 differ by over 0.1 eV. In 8 of those Psi4's total energies are the higher, as they would be if it stopped in a higher state. The median difference is 0.3 meV. ", "doubts": ["Some of these results are doubtful; see the notes after them."], "ionisation": {"vertical_ionisation_energy": {"eV": {"ωB97M-V": 7.07, "PBE0-D3(BJ)": 6.76, "r²SCAN-D4": 6.58, "B2GP-PLYP-D3(BJ)": 7.08}, "agreement": "They agree on its sign, and span 0.50 eV (7% of ωB97M-V's).", "of_which_eV": {"spin–orbit": 0.0}}, "adiabatic_ionisation_energy": {"eV": {"ωB97M-V": 6.91, "PBE0-D3(BJ)": 6.72, "r²SCAN-D4": 6.57, "B2GP-PLYP-D3(BJ)": 6.86}, "agreement": "They agree on its sign, and span 0.34 eV (5% of ωB97M-V's).", "of_which_eV": {"zero-point": -0.01, "spin–orbit": 0.0}}, "the_ion's_relaxation_from_the_neutral's_structure_in_ωB97M-V_eV": -0.15, "the_orbital_that_is_emptied_in_ωB97M-V": {"percent_on": {"N 2p": 81, "H 1s": 15}, "rms_radius_Å": 2.4, "without_that_electron_it_is_a": "doublet"}}, "attachment": {"adiabatic_electron_affinity": {"eV": {"ωB97M-V": 0.53, "PBE0-D3(BJ)": 0.36, "r²SCAN-D4": 0.34, "B2GP-PLYP-D3(BJ)": 0.03}, "agreement": "They leave its sign open, as one is within 0.05 eV of zero, and span 0.50 eV (94% of ωB97M-V's).", "of_which_eV": {"zero-point": 0.13, "spin–orbit": 0.0}}, "anion's_vertical_detachment_energy": {"eV": {"ωB97M-V": 1.51, "PBE0-D3(BJ)": 1.3, "r²SCAN-D4": 1.11, "B2GP-PLYP-D3(BJ)": 0.87}, "agreement": "They agree on its sign, and span 0.64 eV (42% of ωB97M-V's).", "of_which_eV": {"spin–orbit": 0.0}}, "the_extra_electron's_orbital_in_the_relaxed_anion_in_ωB97M-V": {"percent_on": {"Mo 4d": 62, "N 2p": 23}, "rms_radius_Å": 1.8, "without_that_electron_it_is_a": "singlet"}, "notes": ["At the neutral's structure, Mo(NtBu)2(NMe2)2⁻ isn't bound in these calculations, so no vertical affinity is given."]}, "breaking": {"a_threshold_is": "The least energy that an electron has to bring, for two parts at rest in their lowest forms. An ion can appear later than that, since no barrier or rate of breaking is calculated, and attachment happens only at the molecule's resonances, which aren't calculated either. A negative threshold means that the step gives out energy. To break a bond into neutrals or an ion pair, an electron usually has to excite the molecule first, which can take several eV more than the energy given. Only the breaks that are listed were calculated, and another, such as one within a ligand or the loss of H2 or HX, may need less.", "breaks": [{"parts": [{"species": "Mo(NtBu)(NMe2)2", "name": "(tert-butylimido)bis(dimethylamido)molybdenum", "spins": {"Mo(NtBu)(NMe2)2": "singlet", "Mo(NtBu)(NMe2)2⁺": "doublet", "Mo(NtBu)(NMe2)2⁻": "doublet"}, "in_ωB97M-V_eV": {"adiabatic ionisation energy": 5.68, "adiabatic electron affinity": 0.64}}, {"species": "NtBu", "name": "tert-butylnitrene", "spins": {"NtBu": "triplet", "NtBu⁺": "doublet", "NtBu⁻": "doublet"}, "in_ωB97M-V_eV": {"adiabatic ionisation energy, to NtBu⁺ (rearranged)": 6.0, "adiabatic electron affinity": 0.28}, "notes": ["NtBu⁺ has 1 stretched or broken C–C bond (2.60 Å) and 1 new C–N contact at a bonding distance (1.42 Å)."]}], "thresholds": [{"bond dissociation energy at 0 K": "Mo(NtBu)2(NMe2)2 → Mo(NtBu)(NMe2)2 + NtBu", "eV": {"ωB97M-V": 4.69, "PBE0-D3(BJ)": 4.89, "r²SCAN-D4": 4.96, "B2GP-PLYP-D3(BJ)": 5.29}, "agreement": "They agree on its sign, and span 0.60 eV (13% of ωB97M-V's).", "of_which_eV": {"zero-point": -0.11, "spin–orbit": 0.0}}, {"dissociative ionisation": "e⁻ + Mo(NtBu)2(NMe2)2 → Mo(NtBu)(NMe2)2⁺ + NtBu + 2 e⁻", "eV": {"ωB97M-V": 10.37, "PBE0-D3(BJ)": 10.28, "r²SCAN-D4": 10.25, "B2GP-PLYP-D3(BJ)": 10.77}, "agreement": "They agree on its sign, and span 0.52 eV (5% of ωB97M-V's).", "of_which_eV": {"zero-point": -0.08, "spin–orbit": 0.0}, "dissociation_energy_of_Mo(NtBu)2(NMe2)2⁺_into_these_in_ωB97M-V_eV": 3.47}, {"dissociative ionisation": "e⁻ + Mo(NtBu)2(NMe2)2 → Mo(NtBu)(NMe2)2 + NtBu⁺ (rearranged) + 2 e⁻", "eV": {"ωB97M-V": 10.69, "PBE0-D3(BJ)": 10.81, "r²SCAN-D4": 10.86, "B2GP-PLYP-D3(BJ)": 11.3}, "agreement": "They agree on its sign, and span 0.61 eV (6% of ωB97M-V's).", "of_which_eV": {"zero-point": -0.11, "spin–orbit": 0.0}, "dissociation_energy_of_Mo(NtBu)2(NMe2)2⁺_into_these_in_ωB97M-V_eV": 3.79}, {"dissociative attachment": "e⁻ + Mo(NtBu)2(NMe2)2 → Mo(NtBu)(NMe2)2⁻ + NtBu", "eV": {"ωB97M-V": 4.05, "PBE0-D3(BJ)": 4.27, "r²SCAN-D4": 4.35, "B2GP-PLYP-D3(BJ)": 4.89}, "agreement": "They agree on its sign, and span 0.84 eV (21% of ωB97M-V's).", "of_which_eV": {"zero-point": -0.23, "spin–orbit": 0.0}, "dissociation_energy_of_Mo(NtBu)2(NMe2)2⁻_into_these_in_ωB97M-V_eV": 4.58}, {"dissociative attachment": "e⁻ + Mo(NtBu)2(NMe2)2 → Mo(NtBu)(NMe2)2 + NtBu⁻", "eV": {"ωB97M-V": 4.41, "PBE0-D3(BJ)": 4.68, "r²SCAN-D4": 4.67, "B2GP-PLYP-D3(BJ)": 5.05}, "agreement": "They agree on its sign, and span 0.64 eV (15% of ωB97M-V's).", "of_which_eV": {"zero-point": -0.19, "spin–orbit": 0.0}, "dissociation_energy_of_Mo(NtBu)2(NMe2)2⁻_into_these_in_ωB97M-V_eV": 4.94}, {"ion pair": "e⁻ + Mo(NtBu)2(NMe2)2 → Mo(NtBu)(NMe2)2⁻ + NtBu⁺ (rearranged) + e⁻", "eV": {"ωB97M-V": 10.05, "PBE0-D3(BJ)": 10.2, "r²SCAN-D4": 10.25, "B2GP-PLYP-D3(BJ)": 10.9}, "agreement": "They agree on its sign, and span 0.85 eV (8% of ωB97M-V's).", "of_which_eV": {"zero-point": -0.23, "spin–orbit": 0.0}}]}, {"parts": [{"species": "Mo(NtBu)2(NMe2)", "name": "bis(tert-butylimido)(dimethylamido)molybdenum", "spins": {"Mo(NtBu)2(NMe2)": "doublet", "Mo(NtBu)2(NMe2)⁺": "singlet", "Mo(NtBu)2(NMe2)⁻": "singlet"}, "in_ωB97M-V_eV": {"adiabatic ionisation energy": 6.47, "adiabatic electron affinity": 1.23}}, {"species": "NMe2", "name": "dimethylaminyl radical", "spins": {"NMe2": "doublet", "NMe2⁺": "singlet", "NMe2⁻": "singlet"}, "in_ωB97M-V_eV": {"adiabatic ionisation energy, to NMe2⁺ (rearranged)": 5.76, "adiabatic electron affinity": 0.47}, "notes": ["NMe2⁺ has 1 stretched or broken C–H bond (1.97 Å) and 1 new N–H contact at a bonding distance (1.02 Å).", "In the search's def2-SVP, the lowest form with the neutral's bonds is a triplet 3.2 eV higher, which may not be a minimum."]}], "thresholds": [{"bond dissociation energy at 0 K": "Mo(NtBu)2(NMe2)2 → Mo(NtBu)2(NMe2) + NMe2", "eV": {"ωB97M-V": 3.1, "PBE0-D3(BJ)": 3.12, "r²SCAN-D4": 3.06, "B2GP-PLYP-D3(BJ)": 3.45}, "agreement": "They agree on its sign, and span 0.39 eV (13% of ωB97M-V's).", "of_which_eV": {"zero-point": -0.12, "spin–orbit": 0.0}}, {"dissociative ionisation": "e⁻ + Mo(NtBu)2(NMe2)2 → Mo(NtBu)2(NMe2)⁺ + NMe2 + 2 e⁻", "eV": {"ωB97M-V": 9.56, "PBE0-D3(BJ)": 9.4, "r²SCAN-D4": 9.28, "B2GP-PLYP-D3(BJ)": 9.39}, "agreement": "They agree on its sign, and span 0.28 eV (3% of ωB97M-V's).", "of_which_eV": {"zero-point": -0.07, "spin–orbit": 0.0}, "dissociation_energy_of_Mo(NtBu)2(NMe2)2⁺_into_these_in_ωB97M-V_eV": 2.66}, {"dissociative ionisation": "e⁻ + Mo(NtBu)2(NMe2)2 → Mo(NtBu)2(NMe2) + NMe2⁺ (rearranged) + 2 e⁻", "eV": {"ωB97M-V": 8.85, "PBE0-D3(BJ)": 9.01, "r²SCAN-D4": 9.05, "B2GP-PLYP-D3(BJ)": 9.18}, "agreement": "They agree on its sign, and span 0.33 eV (4% of ωB97M-V's).", "of_which_eV": {"zero-point": 0.03, "spin–orbit": 0.0}, "dissociation_energy_of_Mo(NtBu)2(NMe2)2⁺_into_these_in_ωB97M-V_eV": 1.95}, {"dissociative attachment": "e⁻ + Mo(NtBu)2(NMe2)2 → Mo(NtBu)2(NMe2)⁻ + NMe2", "eV": {"ωB97M-V": 1.86, "PBE0-D3(BJ)": 2.13, "r²SCAN-D4": 2.09, "B2GP-PLYP-D3(BJ)": 2.41}, "agreement": "They agree on its sign, and span 0.55 eV (30% of ωB97M-V's).", "of_which_eV": {"zero-point": -0.2, "spin–orbit": 0.0}, "dissociation_energy_of_Mo(NtBu)2(NMe2)2⁻_into_these_in_ωB97M-V_eV": 2.39}, {"dissociative attachment": "e⁻ + Mo(NtBu)2(NMe2)2 → Mo(NtBu)2(NMe2) + NMe2⁻", "eV": {"ωB97M-V": 2.63, "PBE0-D3(BJ)": 2.72, "r²SCAN-D4": 2.66, "B2GP-PLYP-D3(BJ)": 2.99}, "agreement": "They agree on its sign, and span 0.36 eV (14% of ωB97M-V's).", "of_which_eV": {"zero-point": -0.2, "spin–orbit": 0.0}, "dissociation_energy_of_Mo(NtBu)2(NMe2)2⁻_into_these_in_ωB97M-V_eV": 3.16}, {"ion pair": "e⁻ + Mo(NtBu)2(NMe2)2 → Mo(NtBu)2(NMe2)⁻ + NMe2⁺ (rearranged) + e⁻", "eV": {"ωB97M-V": 7.62, "PBE0-D3(BJ)": 8.02, "r²SCAN-D4": 8.09, "B2GP-PLYP-D3(BJ)": 8.14}, "agreement": "They agree on its sign, and span 0.52 eV (7% of ωB97M-V's).", "of_which_eV": {"zero-point": -0.05, "spin–orbit": 0.0}}]}], "notes": ["In ωB97M-V the lowest dissociative ionisation here is e⁻ + Mo(NtBu)2(NMe2)2 → Mo(NtBu)2(NMe2) + NMe2⁺ (rearranged) + 2 e⁻, at 8.85 eV. It's the lowest in the other methods too.", "Of the thresholds given, the lowest whose ion keeps its own bonds is e⁻ + Mo(NtBu)2(NMe2)2 → Mo(NtBu)2(NMe2)⁺ + NMe2 + 2 e⁻, at 9.56 eV.", "In ωB97M-V the lowest dissociative attachment here is e⁻ + Mo(NtBu)2(NMe2)2 → Mo(NtBu)2(NMe2)⁻ + NMe2, at 1.86 eV. It's the lowest in the other methods too."]}, "structures": [{"species": "Mo(NtBu)2(NMe2)2", "spin": "singlet", "in_ωB97X-D3(BJ)": {"parts": [{"part": "Mo", "count": 1, "Hirshfeld_charge_e": 0.76}, {"part": "NtBu", "count": 2, "distances_Å": {"Mo–N": 1.731}, "Hirshfeld_charge_e": -0.23}, {"part": "NMe2", "count": 2, "distances_Å": {"Mo–N": 1.955}, "Hirshfeld_charge_e": -0.15}], "angles_degrees": {"N–Mo–N": [107, 113, 115]}, "zero_point_energy_eV": 11.417, "atoms_Å": "Mo 0.000 0.000 0.000; C 0.495 2.256 3.062; C 1.558 1.759 2.071; C 2.731 1.117 2.827; C 2.061 2.915 1.196; N 0.961 0.749 1.229; H 0.118 1.419 3.670; H -0.356 2.695 2.520; H 0.915 3.020 3.737; H 3.484 0.742 2.117; H 3.214 1.849 3.495; H 2.377 0.270 3.435; H 1.224 3.375 0.652; H 2.788 2.543 0.457; H 2.548 3.689 1.810; C -0.375 3.017 -2.336; C -1.461 2.331 -1.496; C -1.893 3.234 -0.332; C -2.673 1.982 -2.373; N -0.921 1.100 -0.968; H 0.502 3.245 -1.712; H -0.050 2.355 -3.153; H -0.752 3.956 -2.773; H -2.636 2.718 0.295; H -1.027 3.485 0.298; H -2.337 4.171 -0.707; H -2.372 1.311 -3.192; H -3.116 2.892 -2.810; H -3.444 1.472 -1.775; C 0.949 -1.178 -2.602; N 1.222 -0.949 -1.196; C 2.519 -1.452 -0.789; H 0.935 -2.260 -2.838; H -0.025 -0.754 -2.880; H 1.725 -0.708 -3.240; H 2.589 -2.548 -0.932; H 2.702 -1.234 0.272; H 3.332 -0.987 -1.383; C -1.012 -1.813 2.179; N -1.266 -1.192 0.894; C -2.584 -1.503 0.374; H -0.020 -1.528 2.555; H -1.049 -2.917 2.108; H -1.767 -1.503 2.929; H -2.751 -0.992 -0.584; H -3.377 -1.183 1.079; H -2.705 -2.591 0.210"}}, {"species": "Mo(NtBu)2(NMe2)2⁺", "spin": "doublet", "⟨S²⟩_in_ωB97M-V": 0.77, "starts_relaxed": {"by the learned potential": 40, "by DFT": 2}, "in_ωB97X-D3(BJ)": {"parts": [{"part": "Mo", "count": 1, "Hirshfeld_charge_e": 0.76, "Hirshfeld_spin": -0.11}, {"part": "NtBu", "count": 1, "distances_Å": {"Mo–N": 1.724}, "Hirshfeld_charge_e": -0.09, "Hirshfeld_spin": 0.11}, {"part": "NtBu", "count": 1, "distances_Å": {"Mo–N": 1.717}, "Hirshfeld_charge_e": -0.09, "Hirshfeld_spin": 0.01}, {"part": "NMe2", "count": 1, "distances_Å": {"Mo–N": 2.099}, "Hirshfeld_charge_e": 0.37, "Hirshfeld_spin": 0.87}, {"part": "NMe2", "count": 1, "distances_Å": {"Mo–N": 1.927}, "Hirshfeld_charge_e": 0.06, "Hirshfeld_spin": 0.13}], "angles_degrees": {"N–Mo–N": [103, 106, 111, 112, 114]}, "zero_point_energy_eV": 11.406, "atoms_Å": "Mo 0.000 0.000 0.000; C 3.127 1.879 1.188; C 1.966 1.349 2.040; C 1.104 2.503 2.569; C 2.486 0.486 3.197; N 1.136 0.510 1.193; H 2.749 2.479 0.346; H 3.726 1.046 0.787; H 3.788 2.512 1.799; H 0.239 2.116 3.130; H 1.697 3.139 3.242; H 0.734 3.124 1.740; H 3.076 -0.362 2.816; H 1.648 0.091 3.793; H 3.129 1.083 3.861; C -2.033 3.215 -0.178; C -1.125 2.630 -1.269; C -1.883 2.510 -2.598; C 0.143 3.474 -1.440; N -0.752 1.287 -0.853; H -2.930 2.591 -0.044; H -1.500 3.272 0.782; H -2.355 4.229 -0.459; H -1.241 2.070 -3.377; H -2.777 1.879 -2.481; H -2.203 3.505 -2.943; H 0.688 3.554 -0.488; H -0.115 4.489 -1.777; H 0.812 3.023 -2.189; C 1.132 -0.803 -2.831; N 1.188 -1.012 -1.404; C 2.168 -1.974 -0.955; H 1.076 -1.772 -3.357; H 0.279 -0.168 -3.094; H 2.068 -0.308 -3.151; H 2.063 -2.918 -1.515; H 2.074 -2.154 0.123; H 3.178 -1.571 -1.160; C -2.715 -1.217 0.338; N -1.323 -1.163 0.781; C -1.107 -1.894 2.029; H -2.847 -0.650 -0.592; H -3.381 -0.797 1.112; H -3.013 -2.264 0.161; H -0.060 -1.815 2.349; H -1.359 -2.959 1.889; H -1.754 -1.491 2.827"}}, {"species": "Mo(NtBu)2(NMe2)2⁻", "spin": "doublet", "⟨S²⟩_in_ωB97M-V": 0.76, "starts_relaxed": {"by the learned potential": 40, "by DFT": 3}, "in_ωB97X-D3(BJ)": {"parts": [{"part": "Mo", "count": 1, "Hirshfeld_charge_e": 0.71, "Hirshfeld_spin": 0.77}, {"part": "NtBu", "count": 1, "distances_Å": {"Mo–N": 1.785}, "Hirshfeld_charge_e": -0.51, "Hirshfeld_spin": 0.03}, {"part": "NtBu", "count": 1, "distances_Å": {"Mo–N": 1.767}, "Hirshfeld_charge_e": -0.47, "Hirshfeld_spin": 0.03}, {"part": "NMe2", "count": 2, "distances_Å": {"Mo–N": 2.035}, "Hirshfeld_charge_e": -0.37, "Hirshfeld_spin": 0.08}], "angles_degrees": {"N–Mo–N": [93, 111, 117]}, "zero_point_energy_eV": 11.288, "atoms_Å": "Mo 0.000 0.000 0.000; C -3.696 1.112 -0.658; C -2.873 -0.122 -1.072; C -3.750 -1.383 -0.960; C -2.404 0.047 -2.528; N -1.759 -0.255 -0.168; H -4.596 1.235 -1.289; H -4.011 1.016 0.393; H -3.077 2.018 -0.746; H -3.159 -2.272 -1.233; H -4.634 -1.328 -1.622; H -4.091 -1.511 0.080; H -1.734 0.916 -2.605; H -3.258 0.176 -3.219; H -1.824 -0.836 -2.841; C 3.261 0.556 -1.629; C 1.945 1.104 -2.212; C 2.009 2.640 -2.276; C 1.729 0.536 -3.627; N 0.844 0.715 -1.378; H 3.420 0.966 -0.619; H 4.131 0.814 -2.260; H 3.201 -0.539 -1.535; H 1.064 3.038 -2.680; H 2.139 3.047 -1.260; H 2.844 2.988 -2.911; H 2.546 0.825 -4.312; H 1.677 -0.564 -3.583; H 0.775 0.903 -4.036; C 0.671 -2.219 1.960; N 0.919 -1.700 0.637; C 1.124 -2.770 -0.309; H 0.500 -1.393 2.666; H 1.527 -2.828 2.333; H -0.229 -2.877 1.995; H 1.988 -3.412 -0.024; H 0.240 -3.446 -0.397; H 1.325 -2.363 -1.312; C -0.250 2.229 2.016; N 0.446 1.002 1.721; C 1.806 1.039 2.194; H -0.252 2.446 3.108; H -1.298 2.162 1.685; H 0.204 3.119 1.516; H 2.323 0.100 1.942; H 2.395 1.875 1.745; H 1.858 1.177 3.299"}}], "notes_on_the_results": {"doubts": ["ωB97M-V lies 0.40 eV outside the other functionals' range for e⁻ + Mo(NtBu)2(NMe2)2 → Mo(NtBu)2(NMe2)⁻ + NMe2⁺ (rearranged) + e⁻, so the main value is unsure. In smaller compounds of transition metals where it did so, CCSD(T) usually lay towards the others.", "The double hybrid lies 0.65 eV outside the other functionals' range for e⁻ + Mo(NtBu)2(NMe2)2 → Mo(NtBu)(NMe2)2⁻ + NtBu⁺ (rearranged) + e⁻. Either side may be wrong, as where one determinant describes a species badly.", "The methods disagree on the spin of Mo(NtBu)(NMe2)2: the triplet is lower in PBE0-D3(BJ), by up to 0.02 eV. The relaxed Mo(NtBu)(NMe2)2 is taken as the singlet in every method.", "In the reference determinant of B2GP-PLYP-D3(BJ), Mo(NtBu)2(NMe2)2⁺ at the neutral's structure is a mixture of spins (⟨S²⟩ is 1.03, against 0.75 for a pure doublet), which makes B2GP-PLYP-D3(BJ) less sure."]}, "run_times": ["ωB97X-D3(BJ) relaxations of a neutral species, with its vibrations, and its single points in four functionals and with spin–orbit coupling, and its ions at that structure, its Hartree–Fock orbitals and its dipole in small fields, in PySCF (47 atoms): 6,386 s on 32 vCPUs (AMD EPYC).", "search over the ions' shapes, conformers and spins, with the learned potential OrbMol-v2, 5 runs (9 to 47 atoms): 78 to 560 s each on 4 vCPUs (AMD EPYC).", "ωB97X-D3(BJ) relaxations of a cation, with its vibrations, and its single points in four functionals and with spin–orbit coupling, in PySCF (47 atoms): 7,070 s on 32 vCPUs (AMD EPYC).", "ωB97X-D3(BJ) relaxations of an anion, with its vibrations, and its single points in four functionals and with spin–orbit coupling, in PySCF (47 atoms): 8,746 s on 32 vCPUs (AMD EPYC).", "search over shapes, conformers and spins, with the learned potential OrbMol-v2, 2 runs (14 to 33 atoms): 24 to 306 s each on 4 vCPUs (AMD EPYC).", "ωB97X-D3(BJ) relaxations of a neutral species, with its vibrations, and its single points in four functionals and with spin–orbit coupling, and its ions at that structure, its Hartree–Fock orbitals and its dipole in small fields, in PySCF, 2 runs (33 to 38 atoms): 3,210 to 9,790 s each on 16 vCPUs (AMD EPYC).", "ωB97X-D3(BJ) relaxations of a cation, with its vibrations, and its single points in four functionals and with spin–orbit coupling, in PySCF, 2 runs (33 to 38 atoms): 3,913 to 6,192 s each on 16 vCPUs (AMD EPYC).", "ωB97X-D3(BJ) relaxations of an anion, with its vibrations, and its single points in four functionals and with spin–orbit coupling, in PySCF, 2 runs (33 to 38 atoms): 5,695 to 6,355 s each on 16 vCPUs (AMD EPYC).", "ωB97X-D3(BJ) relaxations of a neutral species, with its vibrations, and its single points in four functionals and with spin–orbit coupling, and its ions at that structure, its Hartree–Fock orbitals and its dipole in small fields, in PySCF, 2 runs (9 to 14 atoms): 333 to 732 s each on 4 vCPUs (AMD EPYC).", "ωB97X-D3(BJ) relaxations of a cation, with its vibrations, and its single points in four functionals and with spin–orbit coupling, in PySCF, 2 runs (9 to 14 atoms): 185 to 588 s each on 4 vCPUs (AMD EPYC, Intel Xeon).", "ωB97X-D3(BJ) relaxations of an anion, with its vibrations, and its single points in four functionals and with spin–orbit coupling, in PySCF, 2 runs (9 to 14 atoms): 236 to 656 s each on 4 vCPUs (AMD EPYC)."]}